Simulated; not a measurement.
{"formula": "Ca4Ta2O9", "space_group": "P2_1/c", "property": "point defect", "of": {"defect": "Ca on Ta's site", "site": ["Ta", "4e", 0.3322, 0.5105, 0.1641]}, "method": {"name": "HSE06 supercell at one k-point, with the atoms held where r²SCAN left them after a search in PBEsol, and corrected for its size", "program": "VASP 6.6.1, with our DFT code for the band gap and the permittivities, and pydefect 0.10.1 for the correction"}, "notes": ["The remaining notes are on the crystal's structure and ground state.", "In a wide-gap oxide of Ti, V, Nb, Ta, Mo or W, the gap in r²SCAN is typically 0 to 15% below the measured edge of absorption, by our tests."], "caution": "Some of these results are doubtful; see the notes after them.", "structure": {"cell": {"a": 9.807, "b": 5.519, "c": 17.046, "beta": 124.04}, "sites": [["Ca", "2a", 0, 0, 0], ["Ca", "2d", 0.5, 0, 0.5], ["Ca", "4e", 0.0463, 0.0196, 0.395], ["Ca", "4e", 0.2855, 0.5033, 0.7709], ["Ca", "4e", 0.3773, 0.0183, 0.0715], ["Ta", "4e", 0.174, 0.5079, 0.3358], ["Ta", "4e", 0.3322, 0.5105, 0.1641], ["O", "4e", 0.0458, 0.699, 0.7498], ["O", "4e", 0.1226, 0.6154, 0.4238], ["O", "4e", 0.172, 0.1702, 0.5533], ["O", "4e", 0.1979, 0.7039, 0.6293], ["O", "4e", 0.2236, 0.0923, 0.735], ["O", "4e", 0.2638, 0.2103, 0.4038], ["O", "4e", 0.378, 0.6783, 0.3987], ["O", "4e", 0.4434, 0.6183, 0.1069], ["O", "4e", 0.48, 0.2089, 0.2176]], "relaxed_in": "r²SCAN", "starting_structure": "a calculated one from the Materials Project"}, "values": {"stable_charges": null, "transition_levels": null}, "ground_state": {"method": "r²SCAN", "program": "our DFT code", "energy_above_hull_meV_per_atom": 0, "magnetic_order": "none"}, "notes_on_the_results": {"notes": ["Charges from +3 to −3 were calculated, in a supercell of 120 atoms whose images lie 11.0 Å apart. There, at one mean-value k-point, away from Γ, VASP relaxed 30 defect structures with PBEsol, and then, with r²SCAN, the best at each charge that the defect held. A relaxation stops, often at its first step in the second functional, once it is predicted to gain under 4 meV more in the first or 8 meV in the second, and that gain is counted. One that runs out of steps may have up to 50 meV left. The size correction (after Kumagai and Oba) uses a static permittivity of 19 to 36 by axis. Of two sites it is on the one that is lowest at a charge of −3, by 0.00 eV in PBEsol. Its other charges were started only there, and on another site its levels may differ.", "VASP then ran HSE06 on seven of the defect's structures and on the perfect cell, with the atoms held. Those are the states that were stable in r²SCAN or might become so, and the hybrid hasn't tested any other charge. The valence-band top is the perfect cell's highest level, moved by r²SCAN's step from its k-point to the true top, and the gap of 5.6 eV is HSE06's by our DFT code. These values leave out spin–orbit coupling, which narrows the ground state's gap by 0.05 eV.", "Its levels in HSE06 aren't settled, since not every run finished soundly.", "Counting from the valence-band top, the study from r²SCAN's energies, in the same gap, has (+3/+2) at 1.34 eV; (+2/−1) at 1.48 eV; (−1/−3) at 2.26 eV. Not all of that study's levels are settled.", "These further numbers aren't settled. By HSE06's own states, at +3, +2, 0, −1, −2 and −3, (+3/−1) lies 1.55 eV above the valence-band top, and (−1/−3) lies 2.39 eV above the valence-band top."], "on_the_method": {"known_error": "This sort of defect wasn't checked systematically, but donors' levels deeper than 0.1 eV were 0.3 eV from measured ones on average, and anion vacancies' 0.5 eV."}}, "run_times": {"this_property": ["Our DFT code, r²SCAN single point (60 atoms, 16 k-points): 13 s on 16 vCPUs (AMD EPYC).", "Our DFT code, HSE06 single point with band energies (60 atoms, 8 k-points, bands at 3 k-points): 5.3 min on 32 vCPUs (AMD EPYC).", "Our DFT code, r²SCAN single point with band energies (60 atoms, 30 k-points, bands at 4 k-points): 22 s on 16 vCPUs (AMD EPYC).", "Our DFT code, r²SCAN DFPT Γ-point phonons, permittivity and Born charges with their ground state (60 atoms, 16 k-points, further k-points of its own for the field's response): 6.3 min on 16 vCPUs (AMD EPYC).", "pydefect, finite-size charge corrections, 38 runs: 2 to 3 s each on 4 vCPUs, summing to 84 s.", "Its runs, timed or not, include those on the perfect crystal, and the semilocal search for the defect's structures."]}}